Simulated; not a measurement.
{"material": "amorphous SiO₂/largely crystalline HfO₂ with an oxide layer of 75% Dy and 25% Ba", "family": "dipole layers between amorphous silica and largely crystalline hafnia", "design": {"dopant": "Dy", "codopant": "Ba", "share": 25}, "added_cations_1e14_per_cm2": {"Ba": 1.81, "Dy": 5.44}, "method": "Learned potentials made this structure. NEP89 quenched the two films, and PET-MAD relaxed them, and then, with every mass set to 25 u, melted the middle of the stack at 5000 K, held it at 3200 K for 4.5 ps, cooled it to 1400 K in 9 ps and then to 100 K, and relaxed it. r²SCAN in our DFT code at 500 eV (PAW, Γ point, dipole correction) then relaxed it for up to 12 steps, towards 0.12 eV/Å. Atoms tagged 0 stayed where the potentials put them, and those tagged 2 moved as one body. The undoped stacks' and crystalline oxides' values were calculated beforehand in our DFT code, with the same PAW files. A threshold shift is the vacuum step of a blank, which is the same stack with a layer of HfO₂, less this stack's. The learned potential is poor for open 4f shells, so it melted Y in place of Dy, and only the DFT relaxation tells the two apart. There Dy is trivalent, with its 4f electrons held in the core, so their levels are left out of the gap.", "check_against_measurements": "This method missed its check: for six elements, differences between mean shifts were 0.32 V off, where 0.25 was allowed and predicting no change gives 0.44. That supports a large change's direction, and not its size. The other quantities are unchecked. No measured shift was compared for Ba. Measured with Dy alone, in other stacks: about −0.25 V from a 1 nm cap, of which an unknown share reached the interface (Van Elshocht et al., Journal of Vacuum Science and Technology B 27, 209, 2009).", "limits": "There is no silicon channel, gate metal or fixed charge, and the layer was put at the interface by hand. The potentials have no explicit long-range electrostatics. PET-MAD's energies favour large dipoles more than r²SCAN's do, so it probably exaggerates differences between layers. The slab's free faces can set its gap. The melt's height is fixed by an assumed volume for each oxide, which the added thickness mostly repeats.", "note": "This is one small glass. Its step scatters from glass to glass by 0.6 to 1.2 V, depending on the layer, so only the mean of many is a prediction. A state's shares are as our DFT code divides it among the atoms, and another division would give other shares.", "caution": "Some of these results are doubtful; see the notes after them.", "zero_of_the_shifts": "The blank only adds HfO₂ to HfO₂, which should shift nothing, yet its vacuum step lies 0.26 ± 0.05 V from that of the stack with no layer, for an unknown cause. So the zero of these shifts is unsure by about that much, and those from the blank were mostly more negative than the measured ones.", "threshold_shift_of_all_cells_V": {"mean": -0.667, "standard_error": 0.075, "cells": 128, "mean_from_the_stack_with_no_layer": -0.402}, "r2SCAN": {"vacuum_step_hafnia_less_silica_eV": -0.164, "slab_gap_eV": 3.335, "highest_filled_state_shares": {"O": 0.95, "Si": 0.02, "Hf": 0.01, "Dy": 0.01, "Ba": 0.0}, "lowest_empty_state_shares": {"O": 0.45, "Si": 0.06, "Hf": 0.01, "Dy": 0.47, "Ba": 0.01}, "threshold_shift_V": -0.603, "largest_force_left_eV_per_angstrom": 0.118, "dopants": {"Ba": {"effective_coordination_number": 4.52, "oxygen_bond_angstrom": 2.709, "share_of_its_oxygens_on_Si": 0.44, "share_of_its_oxygens_on_Hf": 0.78}, "Dy": {"effective_coordination_number": 5.63, "oxygen_bond_angstrom": 2.286, "share_of_its_oxygens_on_Si": 0.61, "share_of_its_oxygens_on_Hf": 0.57}}, "Si_O_Si_bridges": 39, "oxygens_on_one_Si": 18, "O_O_bonds": 0}, "structure_from_the_learned_potentials": {"cell_angstrom": [10.5, 10.5, 30.0], "elements": "O Si Si O O Si Si O O Si O O O O O O Si Si O O O O O Si O O O O O Si O O Si Si Si O O O O O Si O Si O O Si O Si O O O O O O Si Si Si O Si O Si O O O O O Si Si Si O O O O O Hf O O O O O Hf O Hf O Hf O O O O Hf O O O O O Hf O Hf Hf O Hf O O Hf Hf O O O O Hf O O Hf O O Hf Hf O Hf Hf O Hf Hf O O O Hf O O O O Hf O Hf O O Hf Hf O O O O O O Dy O Ba O Dy O Dy O O Dy O O Dy O Dy O O Ba O", "tags": "1000100101101101111100110000111110100111001011001001100111001011001001112222122121212212112222211222212112121122122112121111112121122112221111111111111111111111111", "positions_angstrom": [[1.733, 5.834, 10.542], [0.858, 0.258, 6.866], [0.683, 7.931, 6.518], [0.767, 7.976, 8.148], [8.558, 3.217, 10.924], [5.648, 7.048, 6.772], [1.409, 3.101, 6.931], [4.33, 5.29, 12.68], [6.904, 7.275, 5.72], [2.962, 0.038, 10.961], [10.048, 9.534, 12.636], [8.52, 2.298, 8.393], [4.533, 10.265, 11.276], [1.861, 2.314, 16.05], [2.857, 6.079, 8.238], [1.253, 0.073, 18.529], [3.158, 4.939, 13.844], [1.907, 3.532, 17.114], [8.398, 7.578, 11.845], [2.208, 9.242, 10.257], [10.346, 3.455, 6.672], [1.143, 9.414, 5.984], [6.379, 1.68, 10.377], [9.812, 8.297, 11.638], [4.306, 6.373, 6.116], [8.108, 4.556, 7.172], [7.948, 8.412, 7.805], [8.141, 2.042, 5.92], [5.941, 2.281, 15.124], [8.057, 2.028, 9.92], [7.731, 6.258, 14.208], [1.671, 5.176, 13.17], [4.432, 6.879, 12.114], [8.178, 8.204, 6.184], [6.087, 0.095, 10.983], [1.36, 10.481, 8.388], [1.685, 6.778, 5.99], [3.544, 4.026, 9.911], [6.472, 9.52, 9.816], [9.45, 10.116, 17.014], [8.206, 0.493, 6.474], [6.148, 6.028, 7.92], [8.606, 4.829, 10.903], [6.993, 0.261, 7.568], [3.12, 1.385, 10.024], [9.632, 0.452, 15.662], [1.627, 2.932, 8.518], [8.802, 3.104, 6.997], [10.1, 8.83, 10.146], [5.395, 8.51, 7.502], [6.852, 3.969, 9.423], [8.546, 5.722, 9.522], [4.355, 6.428, 10.485], [9.749, 0.4, 6.988], [2.838, 5.842, 6.644], [2.287, 2.782, 10.005], [7.364, 6.668, 12.758], [5.92, 7.395, 12.472], [6.639, 9.308, 8.237], [1.596, 1.596, 6.298], [0.892, 5.776, 11.917], [2.412, 4.269, 6.358], [3.307, 7.805, 12.681], [8.751, 0.751, 10.577], [9.667, 7.594, 5.994], [8.064, 9.692, 5.479], [3.113, 5.647, 9.755], [0.899, 9.18, 9.239], [7.376, 5.182, 8.489], [7.252, 5.226, 11.81], [0.536, 7.357, 12.231], [1.524, 2.995, 11.354], [4.652, 6.595, 22.71], [4.322, 8.344, 24.521], [3.173, 10.095, 24.095], [7.131, 4.845, 24.474], [5.843, 3.027, 18.856], [9.575, 8.348, 24.518], [7.174, 10.098, 22.515], [9.616, 1.993, 16.2], [0.51, 1.345, 22.988], [3.532, 3.646, 17.368], [5.766, 4.844, 22.996], [3.797, 7.15, 20.171], [3.176, 3.094, 24.092], [1.879, 4.85, 24.471], [8.51, 5.046, 20.28], [7.179, 6.589, 22.513], [1.239, 6.652, 18.532], [4.103, 2.247, 15.736], [4.65, 3.095, 22.702], [4.648, 10.098, 22.71], [9.901, 6.598, 22.705], [1.877, 1.345, 24.461], [9.574, 4.85, 24.521], [1.954, 10.225, 20.326], [3.65, 8.56, 17.203], [8.43, 6.595, 24.098], [5.764, 1.347, 23.0], [9.572, 1.341, 24.516], [8.428, 3.096, 24.103], [3.42, 0.558, 14.8], [1.924, 3.099, 22.508], [1.941, 3.064, 20.451], [4.83, 4.857, 19.034], [7.18, 3.095, 22.517], [6.026, 1.27, 20.868], [9.9, 3.099, 22.713], [3.248, 1.641, 20.177], [8.86, 0.635, 12.649], [9.894, 10.095, 22.7], [7.133, 8.345, 24.467], [2.443, 6.734, 16.751], [1.924, 10.092, 22.508], [1.928, 6.594, 22.508], [7.442, 3.112, 20.15], [7.377, 6.688, 20.459], [4.319, 1.349, 24.52], [4.811, 8.122, 18.816], [3.176, 6.594, 24.096], [1.078, 3.124, 18.528], [4.881, 0.998, 19.177], [1.988, 6.595, 20.384], [6.201, 9.895, 18.75], [6.276, 6.554, 18.808], [8.393, 0.198, 14.601], [0.515, 4.849, 22.994], [1.11, 8.404, 20.831], [1.881, 8.347, 24.465], [0.721, 4.851, 20.789], [8.523, 8.294, 20.145], [8.428, 10.094, 24.097], [7.13, 1.349, 24.476], [7.408, 9.922, 20.398], [4.254, 0.932, 17.263], [4.321, 4.841, 24.515], [0.514, 8.348, 22.99], [5.762, 8.346, 22.996], [6.026, 8.345, 20.907], [8.708, 3.3, 18.532], [5.979, 4.821, 20.816], [8.396, 1.175, 20.021], [3.783, 9.774, 19.66], [0.722, 1.389, 20.863], [10.134, 4.946, 18.803], [9.797, 2.19, 13.261], [5.964, 10.031, 15.04], [3.318, 3.345, 14.01], [2.277, 10.211, 16.631], [3.18, 4.614, 20.094], [1.464, 1.996, 13.636], [1.671, 8.209, 15.598], [0.588, 0.165, 14.874], [1.656, 8.969, 13.609], [3.323, 5.841, 15.12], [1.163, 4.903, 16.689], [9.859, 1.324, 18.379], [4.079, 6.223, 17.785], [5.523, 3.812, 11.046], [2.136, 0.302, 12.314], [9.931, 5.162, 11.726], [8.077, 3.635, 15.143], [6.845, 0.075, 12.398]]}, "structure_after_r2SCAN": {"cell_angstrom": [10.5, 10.5, 30.0], "elements": "O Si Si O O Si Si O O Si O O O O O O Si Si O O O O O Si O O O O O Si O O Si Si Si O O O O O Si O Si O O Si O Si O O O O O O Si Si Si O Si O Si O O O O O Si Si Si O O O O O Hf O O O O O Hf O Hf O Hf O O O O Hf O O O O O Hf O Hf Hf O Hf O O Hf Hf O O O O Hf O O Hf O O Hf Hf O Hf Hf O Hf Hf O O O Hf O O O O Hf O Hf O O Hf Hf O O O O O O Dy O Ba O Dy O Dy O O Dy O O Dy O Dy O O Ba O", "tags": "1000100101101101111100110000111110100111001011001001100111001011001001112222122121212212112222211222212112121122122112121111112121122112221111111111111111111111111", "positions_angstrom": [[1.819, 5.863, 10.542], [0.858, 0.258, 6.866], [0.683, 7.931, 6.518], [0.767, 7.976, 8.148], [8.585, 3.234, 10.919], [5.648, 7.048, 6.772], [1.409, 3.101, 6.931], [4.399, 5.36, 12.394], [6.904, 7.275, 5.72], [3.023, 0.066, 10.907], [10.108, 9.569, 12.62], [8.52, 2.298, 8.393], [4.593, 10.287, 11.224], [2.229, 2.433, 15.867], [2.857, 6.079, 8.238], [1.866, 0.344, 18.301], [3.334, 5.008, 13.637], [2.408, 3.715, 16.842], [8.448, 7.599, 11.815], [2.225, 9.271, 10.243], [10.346, 3.455, 6.672], [1.143, 9.414, 5.984], [6.474, 1.645, 10.384], [9.852, 8.328, 11.641], [4.306, 6.373, 6.116], [8.108, 4.556, 7.172], [7.948, 8.412, 7.805], [8.141, 2.042, 5.92], [6.288, 2.528, 14.608], [8.132, 2.009, 9.937], [7.77, 6.374, 14.19], [1.771, 5.235, 13.156], [4.511, 6.985, 11.938], [8.178, 8.204, 6.184], [6.161, 0.074, 10.992], [1.36, 10.481, 8.388], [1.685, 6.778, 5.99], [3.631, 4.062, 9.879], [6.535, 9.5, 9.819], [9.926, 10.302, 17.054], [8.206, 0.493, 6.474], [6.148, 6.028, 7.92], [8.656, 4.845, 10.897], [6.993, 0.261, 7.568], [3.181, 1.412, 9.97], [9.94, 0.524, 15.628], [1.627, 2.932, 8.518], [8.802, 3.104, 6.997], [10.11, 8.835, 10.138], [5.395, 8.51, 7.502], [6.852, 3.969, 9.423], [8.564, 5.717, 9.505], [4.399, 6.612, 10.314], [9.749, 0.4, 6.988], [2.838, 5.842, 6.644], [2.37, 2.824, 9.973], [7.403, 6.704, 12.72], [5.987, 7.455, 12.38], [6.639, 9.308, 8.237], [1.596, 1.596, 6.298], [0.959, 5.802, 11.896], [2.412, 4.269, 6.358], [3.378, 7.874, 12.541], [8.871, 0.766, 10.594], [9.667, 7.594, 5.994], [8.064, 9.692, 5.479], [3.193, 5.683, 9.74], [0.899, 9.18, 9.239], [7.376, 5.182, 8.489], [7.312, 5.252, 11.804], [0.576, 7.375, 12.217], [1.629, 3.048, 11.333], [5.339, 6.901, 22.433], [5.009, 8.651, 24.244], [3.861, 10.401, 23.818], [7.818, 5.151, 24.197], [6.464, 3.367, 18.547], [10.262, 8.654, 24.241], [7.861, 10.404, 22.238], [9.962, 2.102, 16.026], [1.197, 1.651, 22.711], [4.029, 3.828, 16.954], [6.454, 5.15, 22.719], [4.538, 7.293, 19.808], [3.864, 3.401, 23.815], [2.566, 5.156, 24.194], [9.175, 5.363, 20.024], [7.867, 6.895, 22.236], [1.937, 6.875, 18.282], [4.52, 2.387, 15.383], [5.337, 3.401, 22.425], [5.335, 10.404, 22.433], [10.588, 6.905, 22.428], [2.564, 1.651, 24.184], [10.261, 5.156, 24.244], [2.625, 10.518, 20.064], [4.33, 8.799, 16.855], [9.117, 6.902, 23.821], [6.452, 1.653, 22.722], [10.259, 1.647, 24.239], [9.115, 3.402, 23.826], [3.796, 0.684, 14.576], [2.611, 3.405, 22.231], [2.594, 3.339, 20.19], [5.501, 5.217, 18.804], [7.867, 3.402, 22.24], [6.652, 1.578, 20.555], [10.587, 3.405, 22.436], [3.888, 1.905, 19.88], [8.935, 0.691, 12.691], [10.581, 10.401, 22.423], [7.82, 8.651, 24.19], [3.064, 6.893, 16.51], [2.611, 10.398, 22.23], [2.616, 6.901, 22.231], [8.067, 3.436, 19.879], [8.071, 7.026, 20.188], [5.006, 1.656, 24.243], [5.491, 8.418, 18.516], [3.863, 6.9, 23.819], [1.656, 3.388, 18.311], [5.508, 1.289, 18.856], [2.691, 6.854, 20.129], [6.837, 10.193, 18.447], [6.975, 6.887, 18.523], [8.647, 0.178, 14.66], [1.202, 5.155, 22.716], [1.838, 8.673, 20.543], [2.568, 8.653, 24.188], [1.395, 5.152, 20.512], [9.193, 8.638, 19.908], [9.115, 10.401, 23.82], [7.818, 1.656, 24.198], [8.048, 10.245, 20.115], [4.866, 1.148, 16.944], [5.008, 5.147, 24.238], [1.201, 8.655, 22.713], [6.45, 8.652, 22.719], [6.682, 8.66, 20.614], [9.298, 3.618, 18.242], [6.658, 5.136, 20.542], [9.039, 1.516, 19.811], [4.431, 10.026, 19.358], [1.375, 1.681, 20.593], [10.785, 5.239, 18.545], [9.947, 2.213, 13.192], [6.162, 9.899, 15.013], [3.535, 3.419, 13.739], [2.764, 10.358, 16.396], [3.831, 4.858, 19.783], [1.608, 2.076, 13.554], [2.16, 8.364, 15.478], [0.871, 0.217, 14.79], [1.747, 9.012, 13.493], [3.724, 5.946, 14.831], [1.668, 5.104, 16.449], [10.5, 1.617, 18.196], [4.798, 6.444, 17.401], [5.608, 3.744, 11.103], [2.224, 0.353, 12.265], [10.008, 5.164, 11.686], [8.3, 3.852, 15.366], [6.933, 0.029, 12.396]]}, "notes_on_the_results": {"known_limit": "Where our DFT code holds a lanthanide's 4f shell in the core, it uses pslibrary's PAW files with an added f projector. That projector was set by agreement with VASP, so a repeat in VASP isn't wholly independent. "}, "run_times": ["melt and quench of 2 cells with the learned potential PET-MAD, 64 runs (163 atoms): 2,041 to 4,757 s each on 4 vCPUs (AMD EPYC, Intel Xeon).", "r²SCAN relaxation in our DFT code, 128 runs (163 atoms): 119 to 1,450 s each on 16 vCPUs (AMD EPYC, Intel Xeon).", "HSE06 single point in our DFT code, 4 runs (163 atoms): 458 to 1,595 s each on 16 vCPUs (AMD EPYC, Intel Xeon)."]}